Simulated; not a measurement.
{"formula": "AcCu2GeSi", "space_group": "I4mm", "property": "optical response and colour of a metal", "method": {"name": "r²SCAN", "program": "dft", "known_error": "In our tests on 21 metals, its reflectance near 633 nm missed the measured one by 4 percentage points in the median, but by 19 to 28 in copper, TiN and AuAl₂, and in an earlier test by 38 in VN."}, "notes": ["The spectrum is that of independent particles, without local fields or spin–orbit coupling. The free electrons' damping isn't calculated, but taken as 0.1 eV. The transitions between bands are smeared by 0.1 eV, and their lifetimes, which would smooth peaks and dips, are left out.", "A reflectance is a flat surface's at normal incidence, and the colour is that of its mirror reflection in daylight. They and ε are means over polarisations. The film is free-standing and has that mean ε, and the sunlight is AM1.5G. The sphere is far smaller than the wavelength, and a value for a range is a mean over photon energy. The dip is the lowest clear local minimum from 390 to 750 nm, and its place is only rough.", "r²SCAN puts the filled d bands of Cu too high, so any transitions from them begin too low, in a true metal by some tenths of an eV.", "The lowest plasmon is taken as the first energy at which ε₁ rises through zero with an ε₂ under 2, or under 5 if that zero is sharp. The strongest peak of energy loss can lie far higher. Over 8 eV ε₁ often grazes zero, so the plasmon can be many eV wide, and another zero could have counted. Its energy hasn't been tested against measurement."], "structure": {"cell": {"a": 4.301, "c": 10.08}, "sites": [["Ac", "2a", 0, 0, 0], ["Cu", "4b", 0, 0.5, 0.2457], ["Ge", "2a", 0, 0, 0.3755], ["Si", "2a", 0, 0, 0.6305]], "relaxed_in": "r²SCAN", "starting_structure": "a guess, made by putting other elements into another crystal's structure, and relaxing or resizing it with learned potentials"}, "values": {"unscreened_plasma_energy_of_free_electrons_eV": 5.08, "least_unscreened_plasma_energy_over_polarisations_eV": 4.96, "polarisation_of_plasmon_and_onset": "none, as they are those of the mean ε", "lowest_plasmon_eV": 14.21, "interband_onset_eV": null, "reflectance_percent": {"450 nm": 46, "550 nm": 46, "633 nm": 46, "650 nm": 46}, "permittivity_at_633_nm": {"ε1": 3.6, "ε2": 15}, "dip_in_reflectance": {"wavelength_nm": 390, "reflectance_percent": 45}, "interband_ε2": {"0.5 eV": 15, "0.75 eV": 17, "1 eV": 15, "1.25 eV": 20, "1.5 eV": 17, "2 eV": 15, "3 eV": 14, "5 eV": 9.1}, "colour_CIELAB": {"L*": 74, "a*": 0, "b*": 0, "C*": 0}, "sunlight_absorbed_by_an_opaque_piece_percent": 47, "daylight_through_a_10_nm_film_percent": 29, "width_of_hyperbolic_range_eV": 0.0, "absorption_of_a_small_sphere_in_water_um2_per_um3": {"400 to 700 nm": 15, "700 to 1350 nm": 7.7}, "mean_interband_ε2_from_800_to_2500_nm": 17}, "ground_state": {"method": "r²SCAN", "program": "dft", "energy_above_hull_meV_per_atom": 0, "magnetic_order": "none"}, "notes_on_the_results": {"notes": ["The free electrons' plasma energy is 5.08 eV (5.0 across c and 5.3 along c). The mean ε₁ first rises through zero at 1.11 eV, but with an ε₂ of 19 that is too damped to count as a plasmon. The lowest zero that is sharp, or has little loss, is the plasmon at 14.21 eV.", "Up to 8 eV, the mean ε₂ of the transitions between bands has a local peak of 20 at 1.3 eV. It is already over 1 at 0.3 eV, the lowest energy that is looked at, so no onset is given. A clear window, in which it stays under 1 just above the plasmon, is looked for only where the plasmon lies under 5 eV.", "At 633 nm, by axis, ε is 5.6 + 14i across c and −0.58 + 17i along c. Depending on the polarisation, it reflects 43% across c and 52% along c, a contrast of 9 points.", "The absorption of a small sphere of it in water has no strong, clear peak between 0.5 and 5 eV, but rises to 57 μm² per μm³ by 5 eV. The sphere's plasmon needs ε₁ near −3.5 and a small ε₂.", "From 1.49 eV to 2.24 eV, ε₁ is negative for one polarisation and positive for another, and that is the widest of several such stretches. But to count as hyperbolic it has to be larger in size than ε₂ in both, and no such range is 0.05 eV wide. Within that stretch it comes nearest at 1.58 eV, where ε is 1.8 + 14i across c and −2.5 + 21i along c."]}, "run_times": {"this_property": ["r²SCAN single point with independent-particle optics (5 atoms, 600 k-points, 40 empty bands, k·p interpolation between the k-points): 9.1 min on 4 vCPUs (Intel Xeon)."]}}